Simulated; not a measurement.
{"material": "amorphous In₅₄Sn₄₆ oxide", "family": "amorphous oxide semiconductors", "design": {"base": "Sn", "second": "In", "second_percent": 54, "third": null, "third_percent": 0, "fourth": null, "fourth_percent": 0}, "nominal_atomic_percent": {"In": 19.78, "O": 63.37, "Sn": 16.85}, "method": "One cell of this glass, which learned potentials quenched from the melt and DFT then relaxed. One cell's values scatter about the glass's. Springs kept the hot anions from pairing. So fast a quench leaves more disorder than a real glass has, and the composition may really crystallise or unmix. VASP then calculated the cells in r²SCAN+rVV10 at one k-point, without spin. A cell counts as relaxed if no force is over 0.15 eV/Å. A learned potential proposes how the ions follow a strain or a field, and directions in which it slides are pinned. That can leave one cell's modulus a fifth too high. The moduli are Voigt's averages, an upper bound. Neighbours are counted within 1.32 times the cation's usual distance to its three nearest anions, and their means are over the cations. The mean bond length averages each kind of bond's median. The formation energy is from the elements' crystals and molecules, whose runs had their own cutoff and k-meshes, with no correction. The electrons' responses are plain r²SCAN's. ε∞ is from our DFT code, by perturbation theory on a 3×3×3 mesh, with the cells as VASP had relaxed them. The ions' part of κ is VASP's, with Born charges from a finite field at one k-point. The spectrum is VASP's, of independent electrons on a 3×3×3 mesh, with the empty bands raised by HSE06's shift. Tauc's line is fitted where α is 30,000 to 200,000 per cm, and no gap is given where it ends well below the cells' lowest transitions. The index is at 633 nm, from our DFT code's ε∞, with that spectrum's dispersion.", "check_against_measurements": {"summary": "Against measurements on dense films and bulk glasses of oxides and oxynitrides, this method's mean error, and its root-mean-square error in a change, were: density 1% low and 5% (45 cases); Young's modulus 18% low and 21% (29 cases); index 1% high and 3% (34 cases); dielectric constant κ 3% low and 37% (76 cases); Tauc gap 13% low and 23% (31 cases, and 1 with no value). Over amorphous materials of all sorts, they were 1% high and 2% for 50 bond lengths, and 1% high and 13% for 53 coordination numbers. No formation energy or thermal conductivity was compared. Those cases had ε∞ from VASP's finite field at one k-point, so the index and κ with our DFT code's ε∞ haven't been compared with measurements.", "properties": {"density": {"bar": "met", "least_change_taken_as_resolved": "12%"}, "Young's modulus": {"bar": "missed, with an error in a change of 21% (23% among films), against a bar of 11% and 64% for predicting no change", "least_change_taken_as_resolved": "26%"}, "refractive index": {"bar": "missed, with an error in a change of 4.1% among films, against a bar of 3.5% and 19% for predicting no change", "least_change_taken_as_resolved": "7%"}, "dielectric constant κ": {"bar": "missed, with an error in a change of 37% (45% among films), against a bar of 15% and 90% for predicting no change", "least_change_taken_as_resolved": "57%"}, "mean bond length": {"bar": "missed, with an error in a change of 2.7% among films, against a bar of 2% and 22% for predicting no change", "least_change_taken_as_resolved": "4%"}, "mean coordination number": {"bar": "missed, with an error in a change of 13% (15% among films), against a bar of 10% and 69% for predicting no change", "least_change_taken_as_resolved": "17%"}}}, "atoms_in_the_cell": {"In": 20, "O": 64, "Sn": 17}, "density_g_per_cm3": 6.824, "youngs_modulus_gpa": 122.119, "mean_coordination": 5.865, "mean_bond_length_angstrom": 2.128, "formation_energy_ev_per_atom": -1.767, "static_dielectric_constant": 17.53, "refractive_index": 2.184, "bulk_modulus_gpa": 112.082, "shear_modulus_gpa": 46.313, "electronic_dielectric_constant": 4.473, "hse06_gap_between_levels_at_gamma_ev": 2.098, "failures": [], "structure_from_the_learned_potential": {"cubic_cell_side_angstrom": 10.919, "positions_angstrom": {"In": [[6.647, 8.093, 3.487], [9.389, 4.383, 4.467], [9.144, 9.781, 0.864], [9.148, 10.38, 5.901], [5.145, 0.073, 1.708], [10.567, 4.415, 7.361], [6.605, 2.75, 7.059], [1.73, 4.424, 3.855], [7.37, 4.918, 1.828], [5.382, 8.368, 8.086], [4.757, 5.758, 5.075], [4.432, 2.137, 4.053], [1.184, 6.734, 10.204], [7.228, 2.575, 10.63], [6.078, 10.872, 5.697], [0.002, 7.218, 5.514], [8.828, 8.346, 8.488], [10.498, 1.086, 9.104], [2.659, 9.552, 10.36], [6.286, 7.506, 0.208]], "O": [[4.221, 10.052, 9.115], [7.871, 3.868, 5.875], [6.394, 0.65, 0.007], [2.652, 7.718, 0.424], [0.041, 3.365, 5.509], [2.471, 0.416, 7.147], [5.292, 8.823, 1.654], [4.423, 10.82, 3.874], [1.583, 10.781, 4.793], [5.368, 6.217, 1.729], [10.69, 5.998, 0.913], [6.097, 3.566, 1.141], [5.098, 6.751, 9.563], [5.098, 1.797, 5.946], [3.643, 4.278, 10.669], [2.696, 5.602, 5.354], [8.453, 1.659, 9.072], [4.424, 7.048, 6.837], [9.893, 0.185, 4.076], [8.932, 3.649, 0.498], [8.788, 0.809, 1.522], [9.182, 10.147, 9.77], [2.786, 1.655, 10.06], [7.257, 7.281, 7.715], [2.222, 8.744, 3.201], [0.825, 2.682, 7.96], [2.853, 5.348, 8.594], [4.482, 7.795, 4.02], [5.945, 0.959, 8.107], [3.752, 3.012, 8.136], [6.693, 6.537, 4.907], [7.709, 5.996, 0.06], [0.569, 0.604, 1.943], [8.97, 2.859, 3.118], [7.701, 9.969, 7.388], [1.058, 3.192, 2.139], [2.833, 5.592, 2.371], [0.146, 5.825, 3.815], [7.835, 1.18, 5.567], [6.267, 1.386, 2.926], [0.663, 6.202, 7.184], [1.935, 8.445, 6.041], [6.352, 3.591, 9.082], [4.893, 4.179, 3.654], [10.842, 8.849, 1.561], [8.123, 8.196, 1.827], [8.848, 4.776, 8.421], [9.371, 5.915, 5.957], [10.275, 8.807, 6.931], [10.235, 8.432, 4.019], [0.371, 2.113, 10.767], [10.074, 7.224, 9.645], [4.654, 9.608, 6.382], [6.824, 8.94, 9.691], [3.745, 2.34, 1.979], [7.38, 9.869, 4.295], [8.563, 5.83, 3.109], [10.766, 0.448, 6.979], [5.642, 4.795, 6.95], [2.474, 2.627, 4.746], [3.143, 10.718, 1.096], [0.964, 10.394, 9.396], [0.536, 4.776, 9.657], [2.032, 8.098, 8.663]], "Sn": [[10.211, 2.379, 1.558], [1.158, 9.683, 7.531], [8.102, 1.01, 3.524], [4.828, 4.86, 8.913], [3.958, 1.019, 8.382], [3.319, 9.446, 4.826], [0.525, 9.976, 3.236], [2.122, 1.568, 1.096], [3.595, 7.507, 2.197], [1.231, 1.675, 5.974], [2.556, 6.664, 7.117], [4.303, 4.342, 1.665], [7.281, 10.867, 9.22], [10.015, 7.097, 2.422], [7.499, 5.701, 6.627], [9.457, 5.356, 10.26], [2.137, 3.501, 9.353]]}}, "structure_relaxed_by_dft": {"cubic_cell_side_angstrom": 10.911, "positions_angstrom": {"In": [[6.654, 8.068, 3.501], [9.381, 4.407, 4.456], [9.115, 9.784, 0.853], [9.143, 10.353, 5.88], [5.155, 0.058, 1.712], [10.539, 4.399, 7.349], [6.633, 2.729, 7.065], [1.719, 4.419, 3.862], [7.373, 4.894, 1.838], [5.378, 8.357, 8.087], [4.753, 5.746, 5.088], [4.436, 2.14, 4.062], [1.194, 6.713, 10.197], [7.221, 2.564, 10.626], [6.077, 10.854, 5.69], [0.008, 7.222, 5.503], [8.831, 8.337, 8.479], [10.48, 1.096, 9.084], [2.648, 9.552, 10.36], [6.299, 7.503, 0.22]], "O": [[4.199, 10.043, 9.095], [7.914, 3.848, 5.897], [6.406, 0.629, 0.015], [2.645, 7.713, 0.428], [0.04, 3.364, 5.482], [2.469, 0.418, 7.128], [5.283, 8.809, 1.658], [4.431, 10.808, 3.88], [1.578, 10.77, 4.788], [5.37, 6.21, 1.737], [10.687, 5.991, 0.914], [6.089, 3.562, 1.133], [5.116, 6.73, 9.569], [5.104, 1.792, 5.956], [3.622, 4.268, 10.669], [2.687, 5.589, 5.36], [8.436, 1.671, 9.043], [4.419, 7.016, 6.862], [9.897, 0.204, 4.066], [8.93, 3.646, 0.488], [8.793, 0.826, 1.518], [9.186, 10.145, 9.749], [2.803, 1.66, 10.054], [7.254, 7.282, 7.708], [2.218, 8.736, 3.192], [0.824, 2.678, 7.941], [2.832, 5.357, 8.609], [4.477, 7.781, 4.03], [5.937, 0.95, 8.113], [3.72, 3.021, 8.109], [6.695, 6.518, 4.917], [7.714, 5.991, 0.083], [0.584, 0.611, 1.939], [8.955, 2.884, 3.105], [7.688, 9.956, 7.37], [1.051, 3.205, 2.141], [2.827, 5.588, 2.373], [0.15, 5.844, 3.8], [7.839, 1.185, 5.566], [6.27, 1.382, 2.927], [0.649, 6.179, 7.17], [1.936, 8.435, 6.04], [6.324, 3.569, 9.087], [4.904, 4.178, 3.657], [10.827, 8.858, 1.54], [8.107, 8.199, 1.818], [8.82, 4.784, 8.413], [9.358, 5.939, 5.944], [10.274, 8.8, 6.929], [10.225, 8.444, 4.011], [0.374, 2.119, 10.745], [10.073, 7.219, 9.638], [4.65, 9.587, 6.383], [6.816, 8.937, 9.693], [3.728, 2.353, 1.995], [7.394, 9.851, 4.296], [8.549, 5.854, 3.103], [10.747, 0.448, 6.962], [5.649, 4.768, 6.943], [2.478, 2.622, 4.749], [3.152, 10.721, 1.096], [0.965, 10.411, 9.387], [0.514, 4.756, 9.646], [2.01, 8.091, 8.66]], "Sn": [[10.21, 2.385, 1.55], [1.159, 9.683, 7.528], [8.108, 1.032, 3.527], [4.815, 4.851, 8.899], [3.953, 1.026, 8.363], [3.318, 9.436, 4.823], [0.526, 9.974, 3.222], [2.127, 1.574, 1.088], [3.593, 7.496, 2.198], [1.22, 1.675, 5.961], [2.541, 6.659, 7.117], [4.301, 4.34, 1.668], [7.28, 10.854, 9.205], [10.009, 7.106, 2.41], [7.502, 5.687, 6.64], [9.447, 5.353, 10.25], [2.123, 3.496, 9.351]]}}, "run_times": ["melt and quench on the learned potential PET-MAD-S 1.6, 6 runs (101 atoms): 7,774 to 11,897 s each on 4 vCPUs (Intel Xeon).", "r²SCAN response to a field in our DFT code, 4 runs (101 atoms): 29 to 35 s each on one H100."]}